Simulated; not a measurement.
{"formula": "Bi2Se2S", "space_group": "R3m", "property": "Seebeck coefficient against doping and temperature", "of": {"carriers": "electrons"}, "method": {"name": "Boltzmann equation at a constant relaxation time, on HSE06's bands with spin–orbit coupling, as our own script fitted them to its levels and r²SCAN's", "program": "The DFT code and BoltzTraP2 26.3.1", "known_error": "In our tests on 16 doped crystals with gaps under 1 eV in r²SCAN, it missed 66 measured coefficients by 20 μV/K in the median, and nine in ten by under 70. Our checks add no k-points between the lines that a note describes, so a value can occasionally be off by several times what they show, above all where many bands cross near an edge, as in a supercell."}, "notes": ["The undoped values hang on the gap, and the coefficient above all on the assumption that electrons and holes have the same relaxation time. At 300 K they hold only for a perfect crystal, since a real one's defects can outnumber so few carriers.", "Each mass is that of one parabolic band with as many electrons and the same conductivity or Seebeck coefficient. Those are of the electrons alone, and count the undoped crystal's own among them.", "The values without an axis are for grains of all orientations side by side.", "While one sign of carrier conducts, the coefficient depends on how the relaxation time changes with energy, and not on its length. The second set of values has scattering in proportion to the density of states, which in doped crystals missed measurements by more, nearly always falling short, and sometimes had the wrong sign.", "The highest power factor is sought among the dopings of 10¹⁷ to 10²¹ per cm³ that give the coefficient the carriers' own sign, and leave the Fermi level within 0.5 eV of the gap.", "Doping only moves the Fermi level in the static crystal's bands, which is crude at 10²¹ per cm³. Phonon drag and polarons are left out, and whether the crystal can be so doped or so heated isn't calculated.", "The remaining notes are on the crystal's structure and ground state.", "The ground state's two gaps alone don't show whether spin–orbit coupling has inverted the bands.", "Without spin–orbit coupling, the gap in r²SCAN+rVV10 of a compound of Pb, Bi or Po can be far wider than the real one, as it is in PbTe and Bi₂Te₃.", "With spin–orbit coupling a gap in r²SCAN+rVV10 is usually too narrow, unless the bands are inverted, so it needn't be nearer the real one than the gap without."], "structure": {"cell": {"a": 4.104, "c": 28.899}, "sites": [["Bi", "3a", 0, 0, 0], ["Bi", "3a", 0, 0, 0.1981], ["Se", "3a", 0, 0, 0.3876], ["Se", "3a", 0, 0, 0.5985], ["S", "3a", 0, 0, 0.8168]], "relaxed_in": "r²SCAN+rVV10", "starting_structure": "a calculated one from the Open Quantum Materials Database"}, "values": {"net_doping_per_cm3": [1e+18, 1e+19, 1e+20, 1e+21], "seebeck_coefficient_microvolt_per_K": {"300 K": [-289, -120, -44, null], "600 K": [-318, -207, -83, null], "900 K": [-135, -221, -117, null]}, "seebeck_coefficient_with_scattering_by_density_of_states_microvolt_per_K": {"300 K": [-236, -66, -3, null], "600 K": [-294, -131, -19, null], "900 K": [-224, -170, -44, null]}, "seebeck_coefficient_by_axis_microvolt_per_K": {"a": {"300 K": [-292, -122, -46, null], "600 K": [-329, -210, -85, null], "900 K": [-169, -232, -119, null]}, "c": {"300 K": [-260, -98, 23, null], "600 K": [-190, -158, -3, null], "900 K": [202, -55, -57, null]}}, "conductivity_over_relaxation_time_1e18_per_ohm_m_s": {"300 K": [0.15, 1.5, 9.5, null], "600 K": [0.17, 1.3, 9.0, null], "900 K": [0.66, 1.3, 8.3, null]}, "conductivity_over_relaxation_time_by_axis_1e18_per_ohm_m_s": {"a": {"300 K": [0.21, 2.0, 14, null], "600 K": [0.23, 1.8, 13, null], "900 K": [0.9, 1.8, 12, null]}, "c": {"300 K": [0.044, 0.34, 0.89, null], "600 K": [0.04, 0.25, 0.8, null], "900 K": [0.18, 0.23, 0.74, null]}}, "undoped_seebeck_coefficient_microvolt_per_K": {"300 K": -296, "600 K": -165, "900 K": -106}, "undoped_seebeck_coefficient_with_scattering_by_density_of_states_microvolt_per_K": {"300 K": -549, "600 K": -332, "900 K": -229}, "undoped_seebeck_coefficient_by_axis_microvolt_per_K": {"a": {"300 K": -328, "600 K": -199, "900 K": -145}, "c": {"300 K": null, "600 K": 122, "900 K": 244}}, "undoped_conductivity_over_relaxation_time_1e18_per_ohm_m_s": {"300 K": 0.00063, "600 K": 0.087, "900 K": 0.63}, "undoped_conductivity_over_relaxation_time_by_axis_1e18_per_ohm_m_s": {"a": {"300 K": 0.00083, "600 K": 0.12, "900 K": 0.84}, "c": {"300 K": 0.00023, "600 K": 0.028, "900 K": 0.19}}, "undoped_carriers_of_each_sign_per_cm3": {"300 K": 2900000000000000.0, "600 K": 4.8e+17, "900 K": 4.2e+18}, "fermi_level_above_the_conduction_band_bottom_eV": {"300 K": [-0.02, 0.07, 0.26, null], "600 K": [-0.1, 0.03, 0.25, null], "900 K": [-0.09, -0.02, 0.22, null]}, "conductivity_mass_in_electron_masses": {"300 K": [0.18, 0.19, 0.3, null], "600 K": [0.21, 0.22, 0.31, null], "900 K": [0.25, 0.26, 0.34, null]}, "seebeck_mass_in_electron_masses": {"300 K": [0.2, 0.21, 0.32, null], "600 K": [0.23, 0.24, 0.31, null], "900 K": [0.26, 0.27, 0.32, null]}, "highest_power_factor_over_relaxation_time_1e10_W_per_m_K2_s": {"300 K": 2.1, "600 K": 6.6, "900 K": 12}, "doping_at_that_power_factor_per_cm3": {"300 K": 1e+19, "600 K": 4e+19, "900 K": 7e+19}, "seebeck_coefficient_at_that_power_factor_microvolt_per_K": {"300 K": -122, "600 K": -117, "900 K": -133}, "gap_of_these_bands_eV": 0.38}, "ground_state": {"method": "r²SCAN+rVV10", "program": "dft", "energy_above_hull_meV_per_atom": 23, "magnetic_order": "none"}, "notes_on_the_results": {"notes": ["The bands are r²SCAN's, corrected by a fit to HSE06's own levels at 46 k-points. Near the edges the fit misses a point that is left out of it by about 2 meV, on average.", "The bands have a gap of 0.38 eV, against a gap of 0.23 eV in r²SCAN with spin–orbit coupling.", "Within 0.3 eV of their bottom, the conduction bands have minima at Γ (one valley).", "The sums count the calculated bands' states within 1.2 eV of the band edges, with BoltzTraP2's limit on the Fermi function's argument (fd._FD_XMAX) set to 60. For the second set, our script finds the mean squared velocity at each energy in bins of 0.005 meV, on up to eight randomly shifted k-meshes.", "BoltzTraP2 interpolated the bands from 1,127 k-points that symmetry leaves distinct, and misses further points near the edges by about 1 meV. The crystal's lattice planes lie up to 9.6 Å apart, so each k-point near a band edge was put on a line of 16 across the zone, at right angles to those planes. As a check, the sums were repeated with lines of half as many, and with a Fourier series that is smoother from one line to the next, each time with other random shifts. That changes the given tables of Seebeck coefficients and conductivities by 5% or less, with a coefficient's size taken as at least 86 μV/K and at most 500. Any that it changes by over 5%, or doesn't give, is null, as is an axis's coefficient wherever its conductivity is. So is any mass or power factor that rests on one, or itself changes by over 10%, or whose best doping isn't settled.", "The undoped crystal's own electrons and holes change the coefficient by 10 μV/K or more up to 10¹⁸ per cm³ at 600 K and up to 10¹⁹ at 900 K, and the second set's often at heavier doping and lower temperature too. Those values hang on the gap, and on giving electrons and holes the same relaxation time.", "A Seebeck coefficient is also null where the Fermi level would lie over 0.5 eV beyond the gap, which wasn't calculated.", "The remaining notes are on the crystal's structure and ground state.", "The crystal lies 23 meV per atom above another structure of this formula, one built by analogy with a form of Bi₂Te₂S, in space group R-3m."]}, "run_times": {"this_property": ["r²SCAN single point, 2 runs (5 atoms): 7 s (100 k-points) and 9 s (338 k-points) on 4 vCPUs (AMD EPYC).", "r²SCAN single point with band energies, 2 runs (5 atoms, 200 k-points): 10 s (bands at 7 k-points) and 19 s (bands at 104 k-points) on 4 vCPUs (AMD EPYC).", "r²SCAN+SOC single point with band energies, 3 runs (5 atoms, 144 k-points): from 8 s (bands at 45 k-points) to 27 s (bands at 161 k-points) on 16 vCPUs (Intel Xeon), summing to 57 s.", "r²SCAN+SOC single point with band energies, 2 runs (5 atoms, 144 k-points): 16 s (bands at 17 k-points) and 18 s (bands at 8 k-points) on 4 vCPUs.", "Gaussian-process model of a hybrid's correction to the bands, 3 runs: 2 s each on 4 vCPUs (AMD EPYC), summing to 6 s.", "HSE06+SOC single point with band energies, 2 runs (5 atoms, 49 k-points, light settings): 3.6 min (bands at 17 k-points) and 5.0 min (bands at 21 k-points) on 16 vCPUs (Intel Xeon).", "r²SCAN+SOC single point with band energies, 5 runs (5 atoms, 144 k-points): from 53 s to 58 s (both of those: bands at 179 k-points) on 16 vCPUs (Intel Xeon), summing to 4.6 min.", "BoltzTraP2, band interpolation and Boltzmann transport, 3 runs (5 atoms, 8 bands): from 35 s to 71 s (both of those: 1,127 irreducible k-points) on 4 vCPUs (AMD EPYC), summing to 2.5 min.", "BoltzTraP2, band interpolation and search for valleys (5 atoms, 8 bands, 237 irreducible k-points): 22 s on 4 vCPUs (AMD EPYC).", "Together these used 4.0 vCPU-hours."]}}